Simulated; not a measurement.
{"formula": "Pd12In3Sn", "space_group": "P4/mmm", "property": "plasma frequency and Fermi velocity", "method": {"name": "r²SCAN", "program": "The DFT code and BoltzTraP2 26.3.1", "known_error": "In our tests on 28 metals, its plasma frequencies missed the measured ones by 13% in the median and were mostly too high, most of all in the magnets Fe and FeSn, at 1.7 and 2.6 times the measured."}, "notes": ["The sums over the Fermi surface are at 300 K, without spin–orbit coupling. The plasma frequency is Drude's, unscreened. All electrons are taken to have one mean free path λ, which isn't calculated. Correlations that make electrons heavier are left out."], "caution": "Some of these results are doubtful; see the notes after them.", "structure": {"cell": {"a": 4.004, "c": 15.966}, "sites": [["Pd", "1a", 0, 0, 0], ["Pd", "1b", 0, 0, 0.5], ["Pd", "2g", 0, 0, 0.2509], ["Pd", "4i", 0, 0.5, 0.125], ["Pd", "4i", 0, 0.5, 0.376], ["In", "1c", 0.5, 0.5, 0], ["In", "2h", 0.5, 0.5, 0.2495], ["Sn", "1d", 0.5, 0.5, 0.5]], "relaxed_in": "r²SCAN", "starting_structure": "a calculated one from the Alexandria database"}, "values": {"plasma_frequency_eV": 4.22, "rms_fermi_velocity_1e5_m_per_s": 3.91, "resistivity_times_mean_free_path_1e-16_ohm_m2": 12.7, "lowest_plasma_frequency_eV": 3.89, "highest_plasma_frequency_eV": 4.38, "resistivity_times_mean_free_path_along_best_axis_1e-16_ohm_m2": 12.2, "resistivity_times_mean_free_path_along_worst_axis_1e-16_ohm_m2": 13.7}, "ground_state": {"method": "r²SCAN", "program": "dft", "energy_above_hull_meV_per_atom": 24, "magnetic_order": "none"}, "notes_on_the_results": {"notes": ["The plasma frequency is 4.38 eV in the ab plane and 3.89 along c, with a root mean square of 4.22. On their own k-mesh, these sums have 0.71 states per eV and atom at the Fermi level.", "The resistivity times λ is 12.2 × 10⁻¹⁶ Ω m² in the ab plane and 13.7 along c, with a harmonic mean of 12.7.", "A check of the slopes at some points suggests that the interpolation makes the plasma frequency about 5% too low."]}, "run_times": {"this_property": ["r²SCAN single point with band energies, 34 runs (16 atoms, 196 k-points): from 7 s (bands at 40 k-points) to 85 s (bands at 636 k-points) on 16 vCPUs, summing to 23 min.", "BoltzTraP2, band interpolation and Boltzmann transport, 5 runs (16 atoms): from 3 s (13 bands, 40 irreducible k-points) to 16 s (13 bands, 1,309 irreducible k-points) on 4 vCPUs (AMD EPYC), summing to 35 s.", "BoltzTraP2, band interpolation and Boltzmann transport, 2 runs (16 atoms, 13 bands): 55 s (3,570 irreducible k-points) and 7.3 min (9,537 irreducible k-points) on 32 vCPUs (AMD EPYC).", "Together these used 11 vCPU-hours."]}}